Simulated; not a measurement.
{"formula": "AuIn2PuO8", "space_group": "C2/m", "property": "refractive index and optical absorption", "method": {"name": "r²SCAN by independent particles, moved to HSE06's gap, without excitons, local fields, phonons or spin–orbit coupling", "program": "dft", "known_error": "We have no test on magnets, and in our tests on 54 other crystals with direct gaps over 1.2 eV, it missed the refractive index measured below the gap by 3% on average."}, "notes": ["Spin–orbit coupling, which is left out, splits a partly filled f shell, and may change the gap and this spectrum markedly.", "The onsets share the error of HSE06's gap. We have no test on such magnets, and in our tests on four magnetic dioxides of actinides HSE06 missed the measured gap by 0.3 eV on average.", "The remaining notes are on the crystal's structure and ground state.", "A partly filled 5f shell has several states in r²SCAN, and a calculation can end in one that is up to 0.1 eV per atom above the lowest, with another gap and another ranking of the magnetic orders.", "r²SCAN puts the filled 5f levels of plutonium too high and the empty ones too low, so the real gap may be much wider than r²SCAN's, as it was by 1.5 to 2 eV in our tests of three dioxides.", "r²SCAN can choose the wrong magnetic order, or give one to a crystal that really has none."], "caution": "Some of these results are doubtful; see the notes after them.", "values": {"refractive_index_at_long_wavelengths": 2.34, "electronic_permittivity": 5.46, "refractive_index_at_589_nm": 2.53, "refractive_index_at_589_nm_by_polarisation": {"at 12° from a": 2.29, "at 19° from c": 2.56, "along b": 2.71}, "birefringence_at_long_wavelengths": 0.321, "birefringence_at_589_nm": 0.422, "abbe_number": null, "onset_of_direct_absorption_at_1_per_μm_eV": 2.41, "onset_above_band_gap_eV": 0.37, "onset_of_direct_absorption_at_10_per_μm_eV": 2.94, "direct_absorption_at_589_nm_per_μm": 0.048, "efficiency_of_an_ideal_solar_cell_0.5_μm_thick_by_direct_absorption_percent": 13.7}, "structure": {"cell": {"a": 7.199, "b": 6.665, "c": 6.76, "beta": 97.07}, "sites": [["Au", "2a", 0, 0, 0], ["In", "4i", 0.4684, 0, 0.2383], ["Pu", "2c", 0, 0, 0.5], ["O", "4g", 0, 0.3008, 0], ["O", "4h", 0, 0.3027, 0.5], ["O", "4i", 0.1721, 0, 0.2526], ["O", "4i", 0.213, 0, 0.6764]], "relaxed_in": "r²SCAN", "starting_structure": "a calculated one from the Alexandria database"}, "ground_state": {"method": "r²SCAN", "program": "dft", "energy_above_hull_meV_per_atom": 81, "magnetic_order": "antiferromagnetic"}, "notes_on_the_results": {"notes": ["Every transition is moved up by 1.26 eV, which makes the least direct gap 2.06 eV, as in HSE06. The band gap in HSE06 is 2.04 eV, and without phonons nothing is absorbed between the two.", "The transition across r²SCAN's least direct gap is forbidden or nearly so: its Kane energy 2|p|²/m is under 0.01 eV. The first transition at that point whose mean Kane energy is 1 eV or more lies 2.69 eV higher.", "Direct absorption that is under 1 per μm, but can still matter in a thick piece, begins at the least direct gap of 2.06 eV.", "Some polarisation reaches 1 per μm at 2.19 eV, and at 2.73 eV all of them do, a spread of 0.53 eV. The first polarisation lies along b and the last at 30° from a, 89° apart. In between, the strongest absorption falls back to 1.3 per μm, at 2.34 eV.", "Up to 9 eV, the mean ε₂, smoothed by 0.1 eV, has peaks of 5.3 at 5.3 eV and 5.0 at 6.1 eV.", "Light of 589 nm lies above the direct gap, so the index there is the real part of a complex one, which we haven't tested and which can change fast with the wavelength. The mean index rises by 0.1897 from 656 to 486 nm, for an Abbe number of 8.1, which doesn't count, since the crystal absorbs at or near those wavelengths.", "Sunlight (AM1.5G) offers 13.7 mA/cm² above the band gap of 2.04 eV, of which a film 500 nm thick on a mirror, with no reflection at its front, absorbs 8.6. With only the radiative loss of a perfect absorber with that gap, a film's efficiency would be 13.7%. That is as uncertain as the absorption near the edge.", "The shift exceeds the gap that it corrects, so the strength of the absorption near the edge is uncertain. Where that absorption is strong, the index is uncertain too, even at long wavelengths. In a magnet one shift for all transitions is crude, and those within an ion's own shell, which colour many such crystals, are missing. With Pu, spin–orbit coupling could lower the edge by anything from almost nothing to about 1.2 eV, and no value from this spectrum is corrected for that. If p, d or f levels of Au and Pu form a band edge, spin–orbit coupling mixes them, which can brighten a weak or forbidden transition, though not one that parity forbids, and can shrink the spread between polarisations. r²SCAN misplaces the f levels of Pu, so the transitions from or to them are unreliable.", "The remaining notes are on the crystal's structure and ground state.", "The ground state's moments on plutonium are the spins alone, without the orbital moments that spin–orbit coupling brings. The real moments on plutonium, and their order, may be quite different, or they may vanish."]}, "run_times": {"this_property": ["HSE06 single point with band energies, 2 runs (24 atoms, 30 k-points, bands at 8 k-points, spin-polarised): 16 to 21 min each on 16 vCPUs (Intel Xeon).", "PBEsol+U single point, 2 runs (24 atoms, 12 k-points, spin-polarised): 22 to 33 s each on 4 vCPUs (Intel Xeon).", "PBEsol+U search for the lowest filling of the orbitals (24 atoms, 12 k-points, spin-polarised, light settings): 79 s on 4 vCPUs (Intel Xeon).", "r²SCAN single point with independent-particle optics, 2 runs (24 atoms, 128 k-points, spin-polarised): 2.4 min (1 k-point for the optics, 55 empty bands) and 54 min (94 empty bands, k·p interpolation between the k-points) on 16 vCPUs (Intel Xeon).", "Together these used 25 vCPU-hours."]}}